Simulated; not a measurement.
{"formula": "Mn2GaC", "space_group": "P6_3/mmc", "property": "altermagnetism and spin splitting", "method": {"name": "r²SCAN", "program": "dft", "known_error": "Its classing of a given order agreed with a second analysis for all 137 antiferromagnets in our tests, and r²SCAN overstated the largest splitting by 40% in the one metal that we set against photoemission (Yang et al., arXiv:2405.12575)."}, "notes": ["The remaining notes are on the crystal's structure and ground state.", "r²SCAN can give a metal moments that are too large, or that the real one lacks, and can choose the wrong order."], "values": {"is_altermagnet": true, "largest_spin_moment_within_a_sphere_μB": 2.38, "wave_type": "g", "mean_splitting_in_the_top_1_eV_of_filled_states_eV": 0.035, "mean_splitting_in_the_bottom_1_eV_of_empty_states_eV": 0.024, "largest_splitting_in_those_filled_states_eV": 0.249, "largest_spin_polarisation_of_a_current_percent": 0, "is_clearly_below_other_sorts_of_order": null, "best_other_order_less_best_altermagnet_meV_per_magnetic_atom": 12}, "measured": ["Measured on Mn2GaC (P63/mmc): ordered moment 1.51 μB (film, 150 nm, for Mn, 300 K, neutron diffraction)."], "structure": {"cell": {"a": 2.881, "c": 12.56}, "sites": [["Mn", "4f", "1/3", "2/3", 0.5855], ["Ga", "2c", "1/3", "2/3", 0.25], ["C", "2a", 0, 0, 0]], "relaxed_in": "r²SCAN", "starting_structure": "a calculated one, made by putting other elements into a structure from the Materials Project or the Crystallography Open Database and relaxing it with the learned potential PET-OMat"}, "ground_state": {"method": "r²SCAN", "program": "dft", "energy_above_hull_meV_per_atom": 0, "magnetic_order": "antiferromagnetic"}, "notes_on_the_results": {"notes": ["In the calculated order, spins are parallel out to 3.96 Å, and opposed in all of the Mn–Mn pairs at 4.13 Å and in none at 4.90 Å. The real crystal's pattern can be another.", "It is an altermagnet, of g-wave type. No translation or inversion takes one spin's atoms to the other's, but a sixfold screw rotation does. So the two spins' bands are split, with a sign that changes across four surfaces through Γ. Of the orders that were searched, the best that isn't an altermagnet lies 21 meV per Mn higher. An order that alternates from cell to cell is no altermagnet. For each of the 3 distinct ways to double the cell, the one that is most like this order was also run, with no atom moved from this order's own relaxed structure. The lowest of those, which alternates across the (001) planes, lies 12 meV per Mn higher. The energy that is given for the best other order counts the lowest of the doubled cells too.", "The splittings leave out spin–orbit coupling, and are between each band and the same band of the other spin at its k-point. A mean splitting is over a mesh of 1,009 k-points that is skewed to keep off the planes where symmetry allows no splitting. The largest splitting found in the top 1 eV of the filled states is 0.25 eV, between −0.95 and −0.70 eV from the Fermi level, at a point near k = (0.33, 0.2, 0.23). Bands are paired in order of energy, which understates a splitting where they cross. By its symmetry, a current is unpolarised in every direction. Here k is in the reciprocal axes of the conventional cell."]}, "run_times": {"this_property": ["r²SCAN single point with band energies (8 atoms, 1,156 k-points, bands at 504 k-points, spin-polarised): 21 s on 16 vCPUs (AMD EPYC).", "r²SCAN single point (8 atoms, 784 k-points, spin-polarised): 16 s on 4 vCPUs (AMD EPYC).", "r²SCAN single point, 3 runs (16 atoms, 392 k-points, spin-polarised): 15 to 20 s each on 16 vCPUs (AMD EPYC), summing to 54 s.", "Together these used 21 vCPU-minutes."]}}